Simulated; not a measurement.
{"material": "amorphous Al₆₉Y₂₅Si₆ oxide", "family": "silicate glasses and oxynitrides", "design": {"base": "Al", "second": "Y", "second_percent": 25, "third": "Si", "third_percent": 6, "fourth": null, "fourth_percent": 0, "nitrogen": 0}, "nominal_atomic_percent": {"Al": 27.27, "O": 60.47, "Si": 2.37, "Y": 9.88}, "method": "The learned potential PET-MAD-S 1.6 cooled 6 melts of about 101 atoms (starting temperature 3500 to 4100 K) at 77 to 90 K/ps, with its pressure corrected to DFT's, to 45% of their starting temperature, and then to 300 K in a few ps. r²SCAN+rVV10 then relaxed each glass's atoms and volume at 0 K. Springs kept the hot anions from pairing. So fast a quench leaves more disorder than a real glass has, and the composition may really crystallise or unmix. VASP then calculated the cells in r²SCAN+rVV10 at one k-point, without spin. A cell counts as relaxed if no force is over 0.15 eV/Å. A learned potential proposes how the ions follow a strain or a field, and directions in which it slides are pinned. That can leave one cell's modulus a fifth too high. The moduli are Voigt's averages, an upper bound. Neighbours are counted within 1.32 times the cation's usual distance to its three nearest anions, and their means are over the cations. The mean bond length averages each kind of bond's median. The formation energy is from the elements' crystals and molecules, whose runs had their own cutoff and k-meshes, with no correction. The electrons' responses are plain r²SCAN's. The spectrum is of independent electrons on a finer mesh, with the empty bands raised by HSE06's shift. Tauc's line is fitted where α is 30,000 to 200,000 per cm, and no gap is given where it ends well below the cells' lowest transitions. The index is at 633 nm, from ε∞ in a finite field, with that spectrum's dispersion.", "check_against_measurements": {"summary": "Against measurements on dense films and bulk glasses of oxides and oxynitrides, this method's mean error, and its root-mean-square error in a change, were: density 1% low and 5% (45 cases); Young's modulus 18% low and 21% (29 cases); index 1% high and 3% (34 cases); dielectric constant κ 3% low and 37% (76 cases); Tauc gap 13% low and 23% (31 cases, and 1 with no value). Over amorphous materials of all sorts, they were 1% high and 2% for 50 bond lengths, and 1% high and 13% for 53 coordination numbers. No formation energy or thermal conductivity was compared.", "properties": {"density": {"bar": "met", "least_change_taken_as_resolved": "12%"}, "Young's modulus": {"bar": "missed, with an error in a change of 21% (23% among films), against a bar of 11% and 64% for predicting no change", "least_change_taken_as_resolved": "26%"}, "refractive index": {"bar": "missed, with an error in a change of 4.1% among films, against a bar of 3.5% and 19% for predicting no change", "least_change_taken_as_resolved": "7%"}, "dielectric constant κ": {"bar": "missed, with an error in a change of 37% (45% among films), against a bar of 15% and 90% for predicting no change", "least_change_taken_as_resolved": "45%"}, "Tauc gap": {"bar": "missed, with an error in a change of 23%, against a bar of 9% and 39% for predicting no change", "least_change_taken_as_resolved": "26%"}, "mean bond length": {"bar": "missed, with an error in a change of 2.7% among films, against a bar of 2% and 22% for predicting no change", "least_change_taken_as_resolved": "4%"}, "mean coordination number": {"bar": "missed, with an error in a change of 13% (15% among films), against a bar of 10% and 69% for predicting no change", "least_change_taken_as_resolved": "17%"}}}, "density_g_per_cm3": {"mean": 3.726, "standard_error": 0.04, "cells": 6}, "youngs_modulus_gpa": {"mean": 132.452, "standard_error": 7.023, "cells": 6}, "refractive_index": {"mean": 1.753, "standard_error": 0.006, "cells": 4}, "static_dielectric_constant": {"mean": 10.651, "standard_error": 0.212, "cells": 4}, "tauc_gap_ev": {"mean": 5.885, "standard_error": 0.062, "cells": 4}, "mean_coordination": {"mean": 4.996, "standard_error": 0.085, "cells": 6}, "mean_bond_length_angstrom": {"mean": 1.968, "standard_error": 0.005, "cells": 6}, "formation_energy_ev_per_atom": {"mean": -3.381, "standard_error": 0.006, "cells": 6}, "reuss_lower_bound_on_youngs_modulus_gpa": 118.085, "neighbours": {"Al": {"O": {"number": 4.464, "median_distance_angstrom": 1.794}}, "O": {"Al": {"number": 2.019, "median_distance_angstrom": 1.794}, "Si": {"number": 0.153, "median_distance_angstrom": 1.631}, "Y": {"number": 1.095, "median_distance_angstrom": 2.335}}, "Si": {"O": {"number": 4.0, "median_distance_angstrom": 1.631}}, "Y": {"O": {"number": 6.7, "median_distance_angstrom": 2.335}}}, "spectrum": {"note": "Near and below the gap it includes the defect states that so fast a quench leaves.", "photon_energy_ev": [4.9, 5.4, 5.9, 6.4, 6.9, 7.4, 7.9, 8.4, 8.9], "epsilon_2": [0.0, 0.003, 0.036, 0.148, 0.353, 0.676, 1.281, 1.862, 2.426]}, "notes_on_the_results": {"remarks": ["HSE06's highest filled and lowest empty levels at Γ, which may be a defect's, lie 5.45, 5.53, 5.19, 5.77 eV apart in the cells. It puts the six levels on each side of the gap 1.17 eV further apart, on average, than r²SCAN does.", "Tauc's line is fitted to the cells' mean r²SCAN spectrum of independent electrons, raised by that much, where α is 30,000 to 200,000 cm⁻¹. α first reaches 10,000 cm⁻¹ at 6.10 eV and 100,000 cm⁻¹ at 7.25 eV.", "The cells' own indices are 1.746, 1.751, 1.743, 1.771, and those cells' mean density is 3.739 g/cm³."]}, "run_times": ["melt and quench on the learned potential PET-MAD-S 1.6 (with VASP's single points, to correct its pressure), 6 runs (99 to 104 atoms): 4,656 to 5,374 s each on 4 vCPUs (AMD EPYC).", "r²SCAN+rVV10 relaxation in VASP, 6 runs (99 to 104 atoms): 205 to 438 s each on 16 vCPUs (AMD EPYC).", "r²SCAN response to a field in VASP, 4 runs (99 to 104 atoms): 743 to 1,232 s each on 16 vCPUs (AMD EPYC, Intel Xeon).", "r²SCAN+rVV10 force constants in VASP, 4 runs (99 to 104 atoms): 530 to 794 s each on 16 vCPUs (AMD EPYC).", "r²SCAN+rVV10 elastic constants in VASP, 6 runs (99 to 104 atoms): 713 to 954 s each on 16 vCPUs (AMD EPYC, Intel Xeon).", "HSE06 levels in VASP, 4 runs (99 to 104 atoms): 152 to 205 s each on 16 vCPUs (AMD EPYC, Intel Xeon).", "r²SCAN optical spectrum in VASP, 4 runs (99 to 104 atoms): 536 to 1,183 s each on 16 vCPUs (AMD EPYC)."]}